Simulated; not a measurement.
{"formula": "ZnNiP4O12", "space_group": "C2/c", "property": "surface energy and band edges", "of": {"face": "(0 0 1)", "terminations": ["O, with O at 0.09 Å and O at 0.22 Å beneath it as cut", "2 O, with O at 0.22 Å beneath it as cut"]}, "method": {"name": "r²SCAN+U (U = 2.4 eV on Ni) on a slab, with HSE06 for the band edges that are marked so", "program": "dft", "known_error": "Magnets with a gap are untested, and on ten faces of other crystals ionisation energies were on average 0.8 eV too low in r²SCAN and 0.4 eV off in HSE06, and up to 1.7 and 1.1 too low. No slab in those tests had a U."}, "notes": ["The cut parts groups that share a corner in the crystal, and leaves the bridging O on only one of them. Such a face may bond again in a way that wasn't found, and lie much lower.", "The slab was started in the crystal's magnetic order, and no other was tried at the face.", "The band edges are the crystal's own, and leave out the face's states in the gap, which either side may hold.", "The moments are sizes, for each element's outermost atoms, however deep those lie. Each is within a sphere whose radius is about 0.4 of its atom's shortest bond, so a change in that bond at the face changes the value by that alone.", "The cut breaks 4.1 Ni–O (2.01 to 2.07 Å), 4.1 P–O (1.60 Å) and 4.1 Zn–O (2.00 to 2.17 Å) bonds per nm², for the two new faces together.", "The slab's two sides differ, so its energy and stress are their means, and any pair of numbers is in the order of the terminations.", "With a U, the d or f electrons at a face may have several states, and no other was sought.", "The slab is bare and stoichiometric. A learned potential (PET-OMat) chose its cut and starting positions, from which r²SCAN+U relaxed it, with its middle held. A reconstruction may have been missed.", "The remaining notes are on the crystal's structure and ground state.", "In our tests on oxides of divalent Mn or Ni, the gap in r²SCAN with a U was mostly too narrow, by up to 1.8 eV.", "r²SCAN+U can choose the wrong magnetic order, or give one to a crystal that really has none."], "caution": "Some of these results are doubtful; see the notes after them.", "values": {"mean_surface_energy_J_per_m2": 0.88, "ionisation_energy_eV": [9.37, 9.79], "electron_affinity_eV": [4.46, 4.88], "ionisation_energy_hse06_eV": [10.08, 10.51], "electron_affinity_hse06_eV": [3.94, 4.37], "filled_surface_states_above_valence_top_eV": 0.93, "empty_surface_states_below_conduction_bottom_eV": 0.93, "mean_tensile_surface_stress_averaged_over_directions_N_per_m": -0.1, "outer_atoms_move_out_from_slab_middle_A": [{"O": 0.92}, {"O": {"least": -0.31, "greatest": 0.81}}], "moment_within_spheres_of_topmost_atoms_μB": [{"Ni": 1.66}, {"Ni": 1.74}], "their_moment_within_spheres_in_the_crystal_μB": [{"Ni": 1.74}, {"Ni": 1.74}]}, "structure": {"cell": {"a": 11.695, "b": 8.265, "c": 9.898, "beta": 118.53}, "sites": [["Zn", "4e", 0, 0.5514, 0.25], ["Ni", "4c", 0.25, 0.25, 0], ["P", "8f", 0.01, 0.2374, 0.4777], ["P", "8f", 0.1966, 0.0071, 0.6981], ["O", "8f", 0.034, 0.3808, 0.4074], ["O", "8f", 0.0498, 0.2563, 0.9174], ["O", "8f", 0.0749, 0.1093, 0.1536], ["O", "8f", 0.1447, 0.1433, 0.5677], ["O", "8f", 0.2019, 0.4148, 0.8232], ["O", "8f", 0.2344, 0.0749, 0.8508]], "relaxed_in": "r²SCAN+U (U = 2.4 eV on Ni)", "starting_structure": "a calculated one from the Materials Project", "slab": {"atoms": 108, "thickness_A": 26.1, "surface_cell": {"a": 7.16, "b": 7.16, "gamma": 109.5}}}, "ground_state": {"method": "r²SCAN+U", "program": "dft", "energy_above_hull_meV_per_atom": 2, "magnetic_order": "antiferromagnetic"}, "notes_on_the_results": {"notes": ["Relaxing moves O atoms by up to 2.2 Å, so the values are of a face that has rearranged, and may no longer end as it was cut.", "The face's states suggest that broken P–O bonds are left dangling, and a face that rebonds can have a far lower energy and other band edges.", "The surface stress isn't converged with thickness: a thinner slab gives 0.2 N/m."]}, "run_times": {"this_property": ["The learned potential PET-OMat, first guess at the structure, which DFT may not use (36 atoms): 15 s on 4 vCPUs (AMD EPYC).", "The learned potential PET-OMat, screening and relaxations of candidate slabs, 5 runs: from 1.9 min (at most 96 atoms, 1 face) to 17 min (at most 200 atoms, 10 faces) on 16 vCPUs (AMD EPYC), summing to 36 min.", "r²SCAN+U single point, 21 runs (spin-polarised): from 17 s (36 atoms, 36 k-points) to 3.4 min (108 atoms, 9 k-points, cell with vacuum) on 16 vCPUs (AMD EPYC), summing to 32 min.", "r²SCAN+U single point (108 atoms, 48 k-points, spin-polarised, cell with vacuum): 7.2 min on 32 vCPUs (AMD EPYC).", "r²SCAN+U relaxation in a fixed cell, 8 runs (spin-polarised, cell with vacuum): from 65 s (72 atoms, 4 k-points, 7 steps) to 4.5 min (108 atoms, 9 k-points, 10 steps) on 16 vCPUs (AMD EPYC), summing to 17 min.", "r²SCAN+U single point with band energies, 6 runs (spin-polarised): from 15 s (36 atoms, 16 k-points, bands at 1 k-point) to 5.4 min (108 atoms, 9 k-points, bands at 17 k-points, cell with vacuum) on 16 vCPUs (AMD EPYC), summing to 19 min.", "HSE06 single point with band energies (36 atoms, 16 k-points, bands at 1 k-point, spin-polarised): 71 s on 16 vCPUs (AMD EPYC).", "HSE06 single point, 4 runs (72 atoms, 4 k-points, spin-polarised, cell with vacuum): 2.7 to 4.6 min each on 16 vCPUs (AMD EPYC), summing to 15 min.", "Together these used 36 vCPU-hours.", "These runs were for 5 cuts of its faces together."]}}